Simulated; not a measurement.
{"formula": "MgV5O12", "space_group": "P1", "property": "a calculation that gave no result", "of": {"calculation": "magnetocrystalline anisotropy", "settings": {"functional": "r2SCAN", "self-consistent": false}}, "method": {"name": "magnetocrystalline anisotropy, for the crystal as relaxed in r²SCAN+U (U = 1 eV on V)", "program": "dft"}, "notes": ["The remaining notes are on the crystal's structure and ground state.", "r²SCAN+U can choose the wrong magnetic order, or give one to a crystal that really has none.", "A U can give moments to a compound with one d electron that really has none, as it does the metal SrVO₃, and VO₂, whose ions really pair."], "caution": "The crystal's structure or ground state is in some doubt; see the notes after the results.", "structure": {"cell": {"a": 4.841, "b": 5.22, "c": 7.583, "alpha": 96.5, "beta": 90.12, "gamma": 90.26}, "sites": [["Mg", "1a", -0.001, 0.0017, -0.0021], ["V", "1a", 0.015, 0.4387, 0.3085], ["V", "1a", 0.4881, 0.518, 0.0043], ["V", "1a", 0.4921, 0.9004, 0.7487], ["V", "1a", 0.5125, 0.9464, 0.2974], ["V", "1a", 0.9737, 0.4008, 0.7531], ["O", "1a", 0.1688, 0.3763, 0.0559], ["O", "1a", 0.1936, 0.0775, 0.7533], ["O", "1a", 0.1913, 0.7023, 0.3615], ["O", "1a", 0.3196, 0.2003, 0.3568], ["O", "1a", 0.3198, 0.5905, 0.7665], ["O", "1a", 0.3652, 0.8663, 0.0738], ["O", "1a", 0.6125, 0.8921, 0.5452], ["O", "1a", 0.6855, 0.5718, 0.214], ["O", "1a", 0.6912, 0.205, 0.8753], ["O", "1a", 0.7866, 0.7033, 0.8727], ["O", "1a", 0.8173, 0.0774, 0.2367], ["O", "1a", 0.877, 0.4009, 0.546]], "relaxed_in": "r²SCAN+U (U = 1 eV on V)", "starting_structure": "a calculated one from the Materials Project"}, "ground_state": {"method": "r²SCAN+U", "program": "dft", "energy_above_hull_meV_per_atom": 58, "magnetic_order": "ferromagnetic", "kind_of_order_is_decided_in_this_method": false}, "notes_on_the_results": {"notes": ["The anisotropy is not settled, since second variation couldn't be solved, and self-consistent runs alone aren't made for an order of so low a symmetry. The finest k-mesh has 80 points, with a smearing of 0.05 eV.", "The remaining notes are on the crystal's structure and ground state.", "Another structure of this formula, one from the Materials Project in space group C2, lies 18 meV per atom below the crystal.", "The magnetic order is undecided, since the lowest states are too close to rank with confidence.", "The gap depends on the order: in r²SCAN+U and on the same k-points, another state, with opposed spins and no net moment, has a gap that is 0.18 eV wider."]}, "run_times": {"this_calculation": ["r²SCAN single point with force-theorem magnetic anisotropy, stopped by an error (18 atoms, 80 k-points, spin-polarised): 70 s on 16 vCPUs (AMD EPYC).", "r²SCAN single point (18 atoms, 80 k-points, spin-polarised): 47 s on 16 vCPUs (AMD EPYC).", "pymatgen, Ewald sums of magnetic dipoles: 1 s on 4 vCPUs (Intel Xeon).", "Together these used 31 vCPU-minutes."]}}